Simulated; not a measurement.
{"formula": "CuMg2AlSe4", "space_group": "I-42m", "property": "elastic stiffness", "method": {"name": "r²SCAN, from the stresses under strains of about 1% with the atoms relaxed, at 0 K", "program": "dft", "known_error": "In our tests of r²SCAN on semiconductors and insulators without moments, the bulk modulus was typically 6% from the measured one (167 crystals), and the shear modulus 4%, mostly too high (57)."}, "notes": ["The constants are the independent ones, in Voigt's notation, with x along a and y in the plane of a and b.", "The first three moduli are a polycrystal's, as Hill's means of Reuss's and Voigt's bounds, and they give the sound speeds and the Debye temperature. The hydrostatic bulk modulus is a single crystal's, in the limit of zero pressure. The minimum conductivity is Cahill's estimate of what vibrations alone would carry in the same solid fully disordered, at high temperature, and isn't the crystal's.", "An elastically stable crystal can still have unstable vibrations.", "The remaining notes are on the crystal's structure and ground state.", "r²SCAN puts Cu's and Ag's filled d levels too high, so such a compound's gap is typically 0.6 to 1.1 eV too narrow, and can close."], "structure": {"cell": {"a": 5.767, "c": 11.493}, "sites": [["Cu", "2a", 0, 0, 0], ["Mg", "4d", 0, 0.5, 0.25], ["Al", "2b", 0, 0, 0.5], ["Se", "8i", 0.2457, 0.2457, 0.3844]], "relaxed_in": "r²SCAN", "starting_structure": "a calculated one from the Alexandria database"}, "values": {"bulk_modulus_GPa": 58.4, "shear_modulus_GPa": 22.1, "young_modulus_GPa": 58.8, "poisson_ratio": 0.33, "elastically_stable": true, "elastic_constants_GPa": {"C11": 75.1, "C12": 48.9, "C13": 49.5, "C33": 79.9, "C44": 29.1, "C66": 33.2}, "density_g_per_cm3": 3.95, "hydrostatic_bulk_modulus_GPa": 58.4, "bulk_modulus_bounds_GPa": [58.4, 58.4], "shear_modulus_bounds_GPa": [20.4, 23.8], "universal_anisotropy_index": 0.82, "bulk_over_shear_modulus": 2.65, "young_moduli_along_x_y_z_GPa": [37.0, 37.0, 40.4], "linear_compressibilities_along_x_y_z_per_TPa": [6.07, 6.07, 4.99], "longitudinal_sound_speed_km_per_s": 4.71, "transverse_sound_speed_km_per_s": 2.36, "mean_sound_speed_km_per_s": 2.65, "debye_temperature_K": 274, "minimum_lattice_thermal_conductivity_W_per_m_K": 0.63}, "ground_state": {"method": "r²SCAN", "program": "dft", "energy_above_hull_meV_per_atom": 18, "magnetic_order": "none"}, "run_times": {"this_property": ["r²SCAN relaxation in a fixed cell for the elastic constants, 2 runs (8 atoms, 5×5×5 k-mesh, 4 steps): 14 to 19 s each on 16 vCPUs (AMD EPYC).", "r²SCAN relaxation in a fixed cell for the elastic constants, 3 runs (8 atoms, 5×5×5 k-mesh): from 12 s (1 step) to 33 s (5 steps) on 4 vCPUs (AMD EPYC), summing to 72 s.", "Together these used 14 vCPU-minutes."]}}